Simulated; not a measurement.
{"formula": "Cs6Au3HBr2", "space_group": "C2/m", "property": "relaxed structure and formation energy", "method": {"name": "r²SCAN+rVV10", "program": "our DFT code"}, "notes": ["A learned potential took the relaxation's first steps, and DFT finished it. No distortion of lower symmetry was looked for, except any that an order of spins or orbitals brings, so the crystal may be unstable against one.", "The values with spin–orbit coupling rest on a further run, with no atom moved. All the others leave it out. In our tests on six compounds, our DFT code and VASP differed by 0.01 eV per atom on average in the coupling's effect on the formation energy.", "The hull is built from a list of measured and predicted phases of these elements, in the same method. Most of those were relaxed by a learned potential and then loosely by DFT, which in a few left the potential's cell as it was.", "In our tests the cohesive energies of 22 transition metals missed by 0.4 eV per atom on average, and a compound carries its elements' errors in proportion.", "A label such as Cs1 counts that element's sites, in the structure's order.", "The formation energy is relative to bcc Cs, fcc Au, H₂ molecules and solid Br₂.", "Our list of phases has no other structure of this formula, so none was compared.", "In our tests on compounds of Rh, Ir, Pd, Pt or Au with oxygen or a halogen, the gap in r²SCAN+rVV10 was typically 30 to 50% narrower than HSE06's, which may itself be too wide."], "structure": {"cell": {"a": 8.616, "b": 14.857, "c": 8.705, "beta": 109.28}, "sites": [["Cs", "4i", 0.27, 0, 0.7464], ["Cs", "8j", 0.2334, 0.3442, 0.7365], ["Au", "2a", 0, 0, 0], ["Au", "4g", 0, 0.3218, 0], ["H", "2d", 0, 0.5, 0.5], ["Br", "4h", 0, 0.164, 0.5]], "relaxed_in": "r²SCAN+rVV10", "before_relaxation": {"source": "a calculated one from the Alexandria database", "space_group": "C2/m", "cell": {"a": 8.881, "b": 15.371, "c": 8.918, "beta": 109.43}, "sites": [["Cs", "4i", 0.2649, 0, 0.7382], ["Cs", "8j", 0.2372, 0.3421, 0.738], ["Au", "2a", 0, 0, 0], ["Au", "4g", 0, 0.3286, 0], ["H", "2d", 0, 0.5, 0.5], ["Br", "4h", 0, 0.1661, 0.5]]}}, "values": {"formation_energy_eV_per_atom": -0.815, "energy_above_hull_meV_per_atom": 82, "cohesive_energy_eV_per_atom": 2.6, "band_gap_eV": 2.67, "gap_is_direct": false, "least_direct_gap_eV": 2.72, "density_g_per_cm3": 4.89, "volume_Å3_per_atom": 43.82, "magnetic_order": "none", "formation_energy_with_spin_orbit_eV_per_atom": -0.782, "band_gap_with_spin_orbit_eV": 2.61, "least_direct_gap_with_spin_orbit_eV": 2.66, "dimensions_of_bonding": 3, "is_polar": false, "nearest_neighbours_Å": {"Cs–H": 3.3, "Cs–Au": 3.52, "Cs–Br": 3.56}, "neighbours": {"Cs1": "1 H at 3.37 Å, 2 Br at 3.56 Å and 3 Au (2 at 3.59 and 1 at 3.70 Å)", "Cs2": "1 H at 3.30 Å, 3 Au (1 at 3.52, 1 at 3.53 and 1 at 3.63 Å) and 2 Br at 3.56 and 3.57 Å", "Au1": "6 Cs (4 at 3.52 and 2 at 3.70 Å) [octahedron, angles 82 to 98°]", "Au2": "6 Cs (2 at 3.53, 2 at 3.59 and 2 at 3.63 Å) [octahedron, angles 81 to 96°]", "H": "6 Cs (4 at 3.30 and 2 at 3.37 Å) [HCs₆ octahedron]", "Br": "6 Cs (4 at 3.56 and 2 at 3.57 Å) [BrCs₆ octahedron, angles 83 to 94°]"}, "lowest_mixture_of_other_formulas": [{"formula": "CsAu", "space_group": "Cmcm", "share_of_atoms": 0.5, "formation_energy_eV_per_atom": -0.321, "structure_is_from": "Alexandria"}, {"formula": "CsBr", "space_group": "Pm-3m", "share_of_atoms": 0.333, "formation_energy_eV_per_atom": -2.06, "structure_is_from": "the Materials Project"}, {"formula": "CsH", "space_group": "Pm-3m", "share_of_atoms": 0.167, "formation_energy_eV_per_atom": -0.3, "structure_is_from": "the Materials Project"}], "energy_above_that_mixture_meV_per_atom": 82}, "notes_on_the_results": {"notes": ["The CsAu in the mixture lies 4 meV per atom below a measured form, which is in space group Pm-3m (COD 1517937).", "The CsH in the mixture lies 7 meV per atom below a measured form, which is in space group Fm-3m (COD 9008622).", "No moments survive from a start with parallel spins.", "The band gap is indirect, from Γ to the zone-boundary point k = (0, 1, 0). The least direct gap lies at the zone-boundary point k = (0, 1, 0). Here k is in the reciprocal axes of the conventional cell."], "on_the_method": {"known_error": "On compounds with a large volume per atom in our tests, it missed measured formation enthalpies by 0.06 eV per atom and volumes by 1.7% on average. Its competing phases and elements may have used any of our builds. Put on one zero, their energies agreed within 0.13 meV per atom in nine of ten, but about one magnetic run in fifty ended in another state."}}, "run_times": {"relaxation_and_ground_state": ["The learned potential PET-MAD, first guess at the structure, which DFT may not use (12 atoms): 9 s on 4 vCPUs (Intel Xeon).", "Our DFT code, r²SCAN+rVV10 single point (12 atoms, 3×3×3 k-mesh, spin-polarised): 14 s on 16 vCPUs (Intel Xeon).", "Our DFT code, r²SCAN+rVV10 single point (12 atoms, 16 k-points): 13 s on 4 vCPUs (Intel Xeon).", "Our DFT code, r²SCAN+rVV10 relaxation, 2 runs (12 atoms): 16 s (84 k-points, 2 steps) and 20 s (3×3×3 k-mesh, 7 steps) on 16 vCPUs (Intel Xeon).", "Our DFT code, r²SCAN+rVV10 single point with band energies, 2 runs (12 atoms, 3×3×3 k-mesh): 12 s (bands at 32 k-points) and 15 s (bands at 51 k-points) on 16 vCPUs (Intel Xeon).", "Our DFT code, r²SCAN+rVV10+SOC single point with band energies (12 atoms, 16 k-points, bands at 8 k-points): 21 s on 16 vCPUs (Intel Xeon).", "Together these used 28 vCPU-minutes."]}}